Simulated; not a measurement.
{"formula": "CsRbNbF6", "space_group": "P-31c", "property": "orbital make-up of the electronic states", "method": {"name": "r²SCAN, with Löwdin's projections of the states", "program": "our DFT code", "known_error": "In our tests on 61 crystals, our DFT code and VASP agreed within 0.05 eV on a centre and 1 point on a share nine times in ten, but another choice of orbitals often changes a share by 10 to 60% of itself, and typically moves a centre by 0.1 eV, or by 0.3 for an early metal's d and 0.7 for a metal's p."}, "notes": ["Our DFT code projects the states on free atoms' orbitals, made orthogonal by Löwdin's method, and our own script averages over energy, so counts and shares are approximate.", "A shell's centre is the mean energy of the middle 80% of its filled states, over all its element's atoms, and its marks are the means around their 10% and 90% points. Its count includes its share of the bonds, so a formally empty shell has one too.", "What a shell has below the lowest energy that is counted, as in the 2s bands of N, O and F, is left out, so its count can be short.", "Energies are from the valence-band top, and states are counted down to −12 eV, or −17 for Cs 5p and Rb 4p. A shell may have gaps between its marks, so its centre is a mean and needn't be a level. Weight in a distant band can pull a mark far out, and the centre too.", "The shares of the highest filled and the lowest empty state are means over any states that are degenerate with them. Those within 0.3 eV can differ, since a flatter band nearby can outweigh that state.", "The rest of the states lies in shells that aren't named, such as most elements' outer s, or in no orbital, as between the atoms. Most metals' empty p shells aren't projected on, so their neighbours' counts and shares take in part of that weight.", "The empty d shell of Cs isn't projected on, so the other atoms' shares take in part of that weight.", "These states are calculated without spin–orbit coupling, which would split Cs 5p and Rb 4p.", "The remaining notes are on the crystal's structure and ground state.", "r²SCAN can choose the wrong magnetic order, or give one to a crystal that really has none."], "caution": "The crystal's structure or ground state is in some doubt; see the notes after the results.", "structure": {"cell": {"a": 6.942, "c": 9.108}, "sites": [["Cs", "2b", 0, 0, 0], ["Rb", "2c", "1/3", "2/3", 0.25], ["Nb", "2d", "2/3", "1/3", 0.25], ["F", "12i", 0.0871, 0.4223, 0.6376]], "relaxed_in": "r²SCAN", "starting_structure": "a calculated one from the Alexandria database"}, "values": {"filled_shells": {"Cs 5p": {"electrons_per_atom": 6.0, "centre_eV": -9.39, "lower_mark_eV": -9.6, "upper_mark_eV": -7.8}, "Rb 4p": {"electrons_per_atom": 6.0, "centre_eV": -11.87, "lower_mark_eV": -11.9, "upper_mark_eV": -11.8}, "Nb 4d": {"electrons_per_atom": 2.5, "centre_eV": -5.64, "lower_mark_eV": -8.0, "upper_mark_eV": 0.0}, "F 2p": {"electrons_per_atom": 5.6, "centre_eV": -6.36, "lower_mark_eV": -7.7, "upper_mark_eV": -5.5}}, "shares_within_0.3_eV_of_the_valence_band_top_percent": {"Nb 4d": 73, "F 2p": 20, "the rest": 7}, "shares_within_0.3_eV_of_the_conduction_band_bottom_percent": {"Nb 4d": 76, "F 2p": 19, "the rest": 5}, "shares_of_the_highest_filled_state_percent": {"Nb 4d": 74, "F 2p": 21, "the rest": 6}, "shares_of_the_lowest_empty_state_percent": {"Nb 4d": 74, "F 2p": 19, "the rest": 7}, "other_spins_edge_below_the_valence_band_top_eV": 5.36, "other_spins_edge_above_the_conduction_band_bottom_eV": 0.43, "top_and_bottom_have_opposite_spins": false}, "ground_state": {"method": "r²SCAN", "program": "our DFT code", "energy_above_hull_meV_per_atom": 41, "magnetic_order": "ferromagnetic", "kind_of_order_is_decided_in_this_method": false}, "notes_on_the_results": {"notes": ["The highest energy at which Cs 5p holds most of the states is −9.23 eV, and the next band begins 1.10 eV above that. The highest energy at which Rb 4p holds most of the states is −11.83 eV, and the next band begins 2.10 eV above that.", "The remaining notes are on the crystal's structure and ground state.", "The magnetic order is undecided, since the lowest states are too close to rank with confidence.", "Without a U, the gap in r²SCAN of a compound with moments on an open d shell can be several times too narrow."]}, "run_times": {"this_property": ["Our DFT code, r²SCAN single point with density of states (18 atoms, 100 k-points, 486-point k-mesh for the density of states, spin-polarised): 21 s on 16 vCPUs (AMD EPYC)."]}}